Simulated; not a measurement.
{"formula": "BeCdSn2As4", "space_group": "I-4", "property": "point defect", "of": {"defect": "Sn on Be's site"}, "method": {"name": "HSE06 supercell at one k-point, with the atoms held where r²SCAN+rVV10 left them after a search in PBEsol, and corrected for its size", "program": "VASP 6.6.1, with our DFT code for the band gap and the permittivities, and pydefect 0.10.1 for the correction"}, "notes": ["Charges from +2 to 0 were calculated, in a supercell of 48 atoms whose images lie 10.9 Å apart. There, at one mean-value k-point, away from Γ, VASP relaxed twelve defect structures with PBEsol, and then, with r²SCAN+rVV10, the best at each charge that the defect held. A relaxation stops, often at its first step in the second functional, once it is predicted to gain under 4 meV more in the first or 8 meV in the second, and that gain is counted. One that runs out of steps may have up to 50 meV left. The size correction (after Kumagai and Oba) uses a static permittivity of 13.9 to 14.1 by axis, from our DFT code's perturbation theory with r²SCAN. That functional gives this crystal a direct gap of only 0.51 eV, so the permittivity is a rough one, from a coarse k-mesh that avoids the points of high symmetry.", "Only the nearest neighbours are listed, so longer bonds may be left out.", "A shallow level's depth isn't the hybrid's own, since the model takes its mass and permittivity from the study in r²SCAN.", "The remaining notes are on the crystal's structure and ground state.", "With spin–orbit coupling a gap in r²SCAN+rVV10 is usually too narrow, so it needn't be nearer the real one than the gap without."], "caution": "Some of these results are doubtful; see the notes after them.", "values": {"host_band_gap_eV": 0.83, "stable_charges": [2, 1, 0], "further_charges_may_be_stable": true, "transition_levels": [{"charges": "+2/+1", "above_valence_band_eV": 0.81, "below_conduction_band_eV": 0.02, "kind": "shallow donor"}, {"charges": "+1/0", "above_valence_band_eV": 0.83, "below_conduction_band_eV": 0.0, "kind": "shallow donor"}]}, "structure": {"cell": {"a": 5.817, "c": 11.733}, "sites": [["Be", "2a", 0, 0, 0], ["Cd", "2c", 0, 0.5, 0.25], ["Sn", "2b", 0, 0, 0.5], ["Sn", "2d", 0, 0.5, 0.75], ["As", "8g", 0.2238, 0.2248, 0.8854]], "relaxed_in": "r²SCAN+rVV10", "starting_structure": "a calculated one from the Open Quantum Materials Database"}, "ground_state": {"method": "r²SCAN+rVV10", "program": "our DFT code", "energy_above_hull_meV_per_atom": 22, "magnetic_order": "none"}, "notes_on_the_results": {"notes": ["VASP then ran HSE06 on three of the defect's structures and on the perfect cell, with the atoms held. Those are the states that were stable in r²SCAN or might become so, and the hybrid hasn't tested any other charge. The valence-band top is the perfect cell's highest level, moved by r²SCAN's step from its k-point to the true top, and the gap of 0.8 eV is HSE06's by our DFT code. These values leave out spin–orbit coupling, which narrows the ground state's gap by 0.10 eV.", "As the Fermi level rises through the gap, the defect's charge goes from +2 to +1, then 0. (+2/+1) is shallow: no deeper state of its electron was found, and a hydrogen-like model with a calculated band mass of 0.084 free-electron masses binds it by roughly 0.023 eV. (+1/0) is shallow: no deeper state of its electron was found, and a hydrogen-like model with a calculated band mass of 0.084 free-electron masses binds it by under 0.01 eV. No negative state was found to be stable in the gap.", "Counting from the valence-band top, the study from r²SCAN+rVV10's energies, in the same gap, has (+2/+1) shallow, about 0.023 eV from the conduction-band bottom by a hydrogen-like model; (+1/0) shallow, under 0.01 eV from the conduction-band bottom by a hydrogen-like model.", "At a charge of +2, it has 4 As at 2.59 Å, where Be had 4 As at 2.28 Å.", "No run was made at a negative charge, since the search stops where PBEsol shows no level of the defect's own for more electrons, so such a state isn't ruled out.", "The remaining notes are on the crystal's structure and ground state.", "In r²SCAN+rVV10, a gap as narrow as this crystal's is often half the real one, or less."], "on_the_method": {"known_error": "This sort of defect wasn't checked systematically, but donors' levels deeper than 0.1 eV were 0.3 eV from measured ones on average, and anion vacancies' 0.5 eV."}}, "run_times": {"this_property": ["Our DFT code, r²SCAN single point, 2 runs (8 atoms): 9 s (4×4×4 k-mesh) and 15 s (200 k-points) on 4 vCPUs (AMD EPYC).", "Our DFT code, r²SCAN single point with band energies, 2 runs (8 atoms, 128 k-points): 10 s (bands at 3 k-points) and 24 s (bands at 97 k-points) on 4 vCPUs (AMD EPYC).", "Our DFT code, HSE06 single point with band energies (8 atoms, 75 k-points, bands at 1 k-point): 44 s on 16 vCPUs (AMD EPYC).", "Our DFT code, r²SCAN single point with band energies (8 atoms, 5×5×5 k-mesh, bands at 4 k-points): 15 s on 4 vCPUs (AMD EPYC).", "Our DFT code, r²SCAN DFPT permittivity and Born charges with their ground state (8 atoms, 4×4×4 k-mesh): 3.2 min on 16 vCPUs (AMD EPYC).", "Our DFT code, r²SCAN DFPT Γ-point phonons with their ground state (8 atoms, 4×4×4 k-mesh): 11 min on 16 vCPUs (AMD EPYC).", "pydefect, finite-size charge corrections, 11 runs: 2 to 3 s each on 4 vCPUs (AMD EPYC), summing to 24 s.", "Its runs, timed or not, include those on the perfect crystal, and the semilocal search for the defect's structures."]}}